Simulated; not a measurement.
{"title": "A matched pair for the selective deposition of Mo: MoCl₅, with AcOH as the inhibitor, on W(110) and on Si₃N₄", "precursor": "MoCl₅ [molybdenum pentachloride]", "inhibitor": "AcOH [acetic acid]", "co-reactant": "H₂ [hydrogen]", "series": ["Selective deposition: each precursor, after AcOH [acetic acid], on two surfaces. The first is bare W(110), and the second is amorphous Si₃N₄ with 4.3 NH₂ and 4.3 NH per nm²", "Selective deposition: MoCl₅ [molybdenum pentachloride], after each inhibitor, on two surfaces. The first is bare W(110), and the second is amorphous Si₃N₄ with 4.3 NH₂ and 4.3 NH per nm²"], "method": "Plane-wave PAW DFT, on periodic slabs. Learned potentials quenched any glass and proposed the poses and paths, and r²SCAN+rVV10 refined the lowest, so it gives the structures, bond lengths and charges. The other functionals' energies are single points on those structures, with hybrids only where the slab has a gap. A lower pose or path may exist, and only a few sorts of first reaction were searched. On a layer those were up to three sorts at what is left of the surface, and one attack on the inhibitor.", "known_errors": "Such calculations failed our test of whether they predict a measured selectivity. A kinetic rule, which we fixed beforehand, turned their energies into a call of growth on one surface, on the other, or with no selectivity. It was right for 22 of 50 published cases (44%), where always saying “no selectivity” is right for 25. Of the 25 selective cases it got 6 and had 3 backwards, and it called 9 of the other 25 selective. Where all the functionals agreed it was right for 19 of 38. On 24 further cases it got 11, as does that same guess. This tests the slabs, the energies and that rule together, and says nothing of any one energy's accuracy. The simpler comparisons of rates that are given here weren't tested themselves, and neither they nor the methods' agreement should be read as a forecast of whether or where a film grows. Each surface is one small, ideal patch, which is taken to stay as it is. A rate is that of the most reactive site that was found, however scarce, so a face with few such sites can seem as reactive as one with many. Steps, grain boundaries, dirt, later reactions, the precursor's decomposition in the gas and the growth of nuclei are left out, so a ratio of first steps' rates isn't a film's selectivity. This method's transition states missed our check against measurements: r²SCAN+rVV10 put 18 of 19, mostly of small molecules on silicon and metals, lower against the gas than experiments do, and was off by 0.38 eV on average (76% of their mean size, or 3.7 decades in a rate at 250 °C), and rev-vdW-DF2 by 0.30 eV (59%). A second check judged r²SCAN+rVV10's mean errors by pass marks that we fixed beforehand. Its measurements are mostly of small molecules, and its desorptions mostly of weakly bound ones, near 200 K. The 55 free-energy barriers to desorption from metals were 22% off, mostly too high, which passes, but is no better than guessing one value for all (rev-vdW-DF2 was 30% off, mostly too low, and misses). Without Au and Ag r²SCAN+rVV10's error is 32%, which would miss. The 31 on bare oxides and graphite were 18% off, which passes (rev-vdW-DF2 was 29% off, and misses). The 20 prefactors of desorption were 1.5 decades off, mostly too high, which only just passes, but is no better than guessing one value for all. The 16 free-energy barriers to a first reaction on metals were 26% off, mostly too low, which misses (rev-vdW-DF2 was 26% off, mostly too low, and misses). The 14 free-energy barriers to a layer's decomposition on metals were 51% off, mostly too high, which misses, and is no better than guessing one value for all (rev-vdW-DF2 was 50% off, and misses). The worst was four times too high, in a perfect layer that left its fragments no free site, and 3 more layers gave no value. The 10 chances that a precursor reacts at a collision were 4.2 decades off, too high in 8, which misses, and is no better than guessing one value for all (rev-vdW-DF2 was 4.0 decades off, too high in 8, and misses). About half of those references are our estimates from the dose that saturates a face, whereas the calculation is for its best site. The 12 chances that H₂ or CH₄ reacts at a collision with a metal were 1.6 decades off, too high in 12, which passes (rev-vdW-DF2 was 1.0 decades off, too high in 10, and passes). The 43 full layers' densities were 27% off, which misses. On metals the outcome was right for 42 of 43 molecules that react on heating, and 18 of 27 that leave whole, which misses. Another 5 of its slowest cases hadn't ended. No rate was checked for a precursor of Mo, Ru or Hf, on a native oxide, or for any precursor on a layer. The Si₃N₄ slab isn't in its lowest form. The values here count from the slab as it was prepared, unless they say otherwise.", "definitions": "Energies are electronic ones, in eV, with no zero-point term. A binding energy, a top and a reaction energy count from the surface and the molecule apart, and are negative where they lie lower. A reaction's top is its highest saddle, or what stands in for one, and its products may lie higher still. Its barrier is that top above the whole molecule's bound state, as it's given. No barrier was searched between that state and the gas or a path's start, so the desorption barrier is taken as the binding's size. A reaction's values are those of the site where its path was followed, and its product may lie lower at another. A table of the fastest reaction's rates takes each method's own fastest at each temperature. But on a layer each reaction's way in from the gas was followed too, and gives the top where it's the harder step. A layer's loss counts from the intact layer, with any co-reactant apart. It's that of one of the better-held molecules, so a weaker one may go sooner, and the last ones later. A method that has no value for it is given r²SCAN+rVV10's in the fates. Those and the uptakes are a freshly dosed layer's, before any co-reactant. A star marks what is bound to the surface, and ·H a molecule or ligand that has taken up a hydrogen.", "rates": {"about": "Rates are by transition-state theory, from each named method's energies on r²SCAN+rVV10's structures, with a value for each temperature. The spread is the range of the methods' logarithms. rev-vdW-DF2 and optB88-vdW are close kin, so their agreement shows little. Gases are ideal, with their translation, rigid rotation, symmetry number and spin. Calculated vibrations are r²SCAN+rVV10's harmonic ones, of the whole molecule and of the surface's light atoms that it engages. A small imaginary one counts as real, and any under 50 cm⁻¹ is raised to that. Vibrations from the clean face are r²SCAN+rVV10's harmonic ones for the same sort of state without the inhibitor, so they leave out any entropy that crowding takes. Estimated vibrations come from a rule of ours, which turns a gas's rigid motions into soft vibrations and is fitted to calculated ones, so their prefactors are only typical ones. On 919 calculated states, most of them outside that fit, it misses the free energy's thermal part by 12% on average (about 13-fold in a rate at 280 °C), and by far more with bulky ligands, so it's shifted to match a like calculated state where there is one. Every site is taken to cover 0.2 nm², to match the calculated one, to ignore its neighbours and to trap each molecule that strikes it while it's empty. Desorption follows from that by detailed balance. “At once” marks a constant over kT/h, about 10¹³ s⁻¹, where this theory fails and no spread is given. A reaction's rate is how fast an unreacted site is converted for good, if that were its only reaction. A product can fall back until its by-product leaves, or until a further step uses it up, which is assumed to take a second. Only the time that a site spends unreacted is counted, so a rate can exceed that step's. A layer's group that leaves as a molecule counts as lost only once it's in the gas. An H atom that splits off an arriving molecule on a metal is assumed not to return. The rate includes the wait for a molecule, so it can't exceed the collisions, and methods that all reach that limit may still differ on the barrier. Tunnelling, other conformers and a weakly bound molecule's free gliding are left out, so the spread isn't the whole error. These are single steps on an ideal face, and not rates of growth.", "celsius": [250, 400, 550], "pressures_Pa": {"inhibitor": 100, "co-reactant": 100}}, "surfaces": {"W(110)": {"is": "bare W(110)", "work_function_eV": {"r²SCAN+rVV10": 4.99}}, "Si₃N₄": {"is": "amorphous Si₃N₄ with 4.3 NH₂ and 4.3 NH per nm²", "note": "This is one patch of 1.2 nm² of one glass, whose sites differ from each other and from other patches'. Its top has tetrahedra that share an edge, which may be unusually reactive.", "slab's_band_edges_from_the_vacuum_eV": {"r²SCAN+rVV10": {"highest_filled": -4.53, "lowest_empty": -0.76}, "HSE06-D3(BJ)": {"highest_filled": -5.15, "lowest_empty": -0.75}}}}, "precursor_on_the_clean_surfaces": {"W(110)": {"doubts": ["Some of these results are doubtful; see the notes after them."], "whole_molecule": {"held_by": "4 bonds between its Mo and the face's W and 6 bonds between its Cl and the face's W", "shortest_distances_Å": {"its Mo to the face's W": 2.74, "its Cl to the face's W": 2.42}, "its_most_stretched_bond": "Mo–Cl, by 18%", "bader_charge_of_the_bound_molecule_e": -1.73, "binding_energy_eV": {"r²SCAN+rVV10": -6.79, "rev-vdW-DF2": -6.19, "optB88-vdW": -6.05, "spread": "0.74 eV (11%)"}, "vibrations": "calculated", "desorption": {"log10_prefactor_per_second_at_400_C": 18.0, "log10_rate_constant_per_second": {"r²SCAN+rVV10": [-46.1, -31.8, -22.7], "rev-vdW-DF2": [-40.3, -27.3, -19.1], "optB88-vdW": [-39.0, -26.3, -18.2], "spread": [7.1, 5.5, 4.5]}}}, "fastest_reaction_by_r²SCAN+rVV10_at_400_C": {"equation": "MoCl₅ → MoCl₄* + Cl*", "doubts": ["Some of these results are doubtful; see the notes after them."], "sort": "scission of its Mo–Cl bond", "lengths_at_its_top_Å": {"Mo–Cl, parting": 2.69}, "bader_charge_of_the_gas's_atoms_at_its_end_e": -1.92, "vibrations": "calculated", "log10_prefactor_per_second_at_400_C": 12.5, "notes_on_the_results": {"doubts": ["By r²SCAN+rVV10 at 400 °C its product mostly falls back, so its rate rests on the assumed further step, and would be higher if that is quicker, as when its parts move apart on the metal or one of them desorbs."]}}, "notes_on_the_results": {"doubts": ["The search for poses also met a reacted state (MoCl₅ → MoCl₃* + Cl* + Cl*) at about -7.4 eV in r²SCAN+rVV10, below the bound molecule and every product on the surface that is given. No path to it is given, so the molecule may be held more firmly than these values and rates suggest."]}}, "Si₃N₄": {"cell": "1.16 nm², 105 atoms before the gas, 1×1 k-points and 510 eV", "doubts": ["Some of these results are doubtful; see the notes after them."], "whole_molecule": {"held_by": "1 bond between its Mo and the face's N and 2 hydrogen bonds between its Cl and the face's H", "shortest_distances_Å": {"its Mo to the face's N": 1.88, "its Cl to the face's H": 2.08}, "its_most_stretched_bond": "Mo–Cl, by 10%", "bader_charge_of_the_bound_molecule_e": -0.68, "binding_energy_eV": {"r²SCAN+rVV10": -2.49, "rev-vdW-DF2": -2.27, "optB88-vdW": -2.47, "HSE06-D3(BJ)": -2.83, "spread": "0.56 eV (22%)"}, "vibrations": "calculated", "desorption": {"log10_prefactor_per_second_at_400_C": 18.3, "log10_rate_constant_per_second": {"r²SCAN+rVV10": [-4.3, 0.8, 3.9], "rev-vdW-DF2": [-2.2, 2.4, 5.2], "optB88-vdW": [-4.1, 0.9, 4.1], "HSE06-D3(BJ)": [-7.5, -1.8]}}}, "fastest_reaction_by_r²SCAN+rVV10_at_400_C": {"equation": "N–H* + MoCl₅ → N–MoCl₄* + HCl", "sort": "exchange of its Cl with the face's N–H", "lengths_at_its_top_Å": {"N–H, parting": 3.25, "Mo–Cl, parting": 3.53, "Mo–N, forming": 1.92}, "vibrations": "calculated", "log10_prefactor_per_second_at_400_C": 12.4, "notes_on_the_results": {"doubts": ["At its path's end the HCl has given its proton to another atom, so its desorption energy includes its forming again."]}}, "other_reactions": [{"equation": "MoCl₅ → MoCl₅*, with new covalent bonds", "notes_on_the_results": {"doubts": ["At 400 °C its product mostly falls back."]}}], "notes_on_the_results": {"doubts": ["One of the face's protons moved to, or well towards, another atom under the bound molecule. The binding includes that, and no barrier to it was searched for."]}}}, "inhibitor_on_the_clean_surfaces": {"W(110)": {"doubts": ["Some of these results are doubtful; see the notes after them."], "whole_molecule": {"held_by": "1 bond between its C and the face's W and 3 bonds between its O and the face's W", "shortest_distances_Å": {"its C to the face's W": 2.2, "its O to the face's W": 2.11}, "its_most_stretched_bond": "C–O, by 21%", "bader_charge_of_the_bound_molecule_e": -1.06, "binding_energy_eV": {"r²SCAN+rVV10": -2.12, "rev-vdW-DF2": -1.82, "optB88-vdW": -1.83, "spread": "0.30 eV (14%)"}, "vibrations": "calculated", "desorption": {"log10_prefactor_per_second_at_400_C": 18.6, "log10_rate_constant_per_second": {"r²SCAN+rVV10": [-1.2, 3.3, 6.0], "rev-vdW-DF2": [1.7, 5.5, 7.9], "optB88-vdW": [5.4, 7.8]}}}, "fastest_reaction_by_r²SCAN+rVV10_at_400_C": {"equation": "AcOH → OAc* + H*, by O–H scission", "sort": "scission of its O–H bond", "lengths_at_its_top_Å": {"O–H, parting": 1.28}, "bader_charge_of_the_gas's_atoms_at_its_end_e": -1.18, "vibrations": "calculated and estimated", "log10_prefactor_per_second_at_400_C": 15.2}, "other_reactions": [{"equation": "AcOH → C₂H₃O₂* + H*, by C–H scission", "doubts": ["Some of these results are doubtful; see the notes after them."], "notes_on_the_results": {"doubts": ["Its reaction energy is that of a lower form of the product, to which no way was calculated."]}}], "notes_on_the_results": {"doubts": ["The bound molecule has a bond far longer than in the gas (C–O, by 21%), so it's only loosely called whole."]}}, "Si₃N₄": {"cell": "1.16 nm², 105 atoms before the gas, 1×1 k-points and 540 eV", "whole_molecule": {"held_by": "1 hydrogen bond between its H and the face's N and 2 hydrogen bonds between its O and the face's H", "shortest_distances_Å": {"its H to the face's N": 1.56, "its O to the face's H": 1.89}, "its_most_stretched_bond": "O–H, by 8%", "bader_charge_of_the_bound_molecule_e": -0.1, "binding_energy_eV": {"r²SCAN+rVV10": -1.02, "rev-vdW-DF2": -0.93, "optB88-vdW": -1.04, "HSE06-D3(BJ)": -1.05, "ωB97M-V": -0.95, "spread": "0.12 eV (12%)"}, "vibrations": "calculated", "desorption": {"log10_prefactor_per_second_at_400_C": 18.0, "log10_rate_constant_per_second": {"r²SCAN+rVV10": [9.0, 11.1, 12.3], "rev-vdW-DF2": [9.9, 11.7, 12.9], "optB88-vdW": [8.9, 10.9, 12.2], "HSE06-D3(BJ)": [8.8, 10.9, 12.1], "ωB97M-V": [9.8, 11.6, 12.8], "spread": [1.1, 0.8, 0.8]}}}, "fastest_reaction_by_r²SCAN+rVV10_at_400_C": {"equation": "NH₂* + AcOH → OAc* + NH₃", "doubts": ["Some of these results are doubtful; see the notes after them."], "sort": "condensation of its O–H with the face's N–H group", "lengths_at_its_top_Å": {"O–H, parting": 1.55, "H–N, forming": 1.07, "Si–O, forming": 2.17}, "reaction_energy_with_the_by_product_in_the_gas_eV": {"r²SCAN+rVV10": -0.68, "rev-vdW-DF2": -0.58, "optB88-vdW": -0.68, "HSE06-D3(BJ)": -0.63, "ωB97M-V": -0.69, "spread": "0.11 eV (16%)"}, "desorption_barrier_of_the_by_product_eV": {"r²SCAN+rVV10": 0.33, "rev-vdW-DF2": 0.28, "optB88-vdW": 0.34, "HSE06-D3(BJ)": 0.29, "ωB97M-V": 0.34, "spread": "0.06 eV (18%)"}, "vibrations": "calculated and estimated", "log10_prefactor_per_second_at_400_C": 13.3, "notes_on_the_results": {"doubts": ["Its top has no imaginary vibration among the atoms that were moved, so it's very flat, or needs more of the face to move."]}}, "other_reactions": [{"equation": "AcOH → OAc* + H*, by O–H scission, opening one of the face's Si–N bonds", "notes_on_the_results": {"doubts": ["At 400 °C its product mostly falls back."]}}]}}, "inhibitor_layers": {"W(110)": {"molecules_in_the_cell": 11, "molecules_per_nm2": 7.4, "height_Å": 4.7, "bonds_to_the_face": {"O–W": {"mean_Å": 2.08}}, "share_of_the_face_hidden_from_above": 0.98, "widest_opening_from_above_Å": 0.5, "widest_opening_with_one_missing_Å": 0.9, "energy_of_adding_the_first_eV": {"r²SCAN+rVV10": -2.27, "rev-vdW-DF2": -2.1, "optB88-vdW": -2.2, "spread": "0.17 eV (7%)"}, "loss_by_heat": {"equation": "C₂H₃O₂* → C₂H₃O* + O*", "doubts": ["An acid's layer on a metal may also decompose by C–H scission, which wasn't searched, and so may go far sooner than this.", "Some of these results are doubtful; see the notes after them."], "reaction_energy_eV": {"r²SCAN+rVV10": 2.0, "rev-vdW-DF2": 1.94, "optB88-vdW": 1.96, "spread": "0.06 eV (3%)"}, "vibrations": "calculated and estimated", "log10_rate_of_crossing_its_top_per_molecule_per_second": {"r²SCAN+rVV10": [-7.5, -2.8, 0.1], "rev-vdW-DF2": [-6.8, 0.6], "optB88-vdW": [-7.2, -2.6, 0.3]}, "notes_on_the_results": {"doubts": ["By r²SCAN+rVV10 at 400 °C its product mostly falls back, so its rate of crossing is an upper limit on its decomposing by this path.", "In C₂H₃O₂* → C₂H₃O* + O* nothing was followed to the gas. Its products lie where the path ended, which may be far above their lowest places. So the molecule may decompose nearly as fast as it crosses that top.", "The layer is crowded, in that its weakest molecule gains 1.5 eV less than a lone one in r²SCAN+rVV10. Any one molecule's loss can relieve that, so a fast loss may only thin the layer."]}}, "loss_by_H₂": {"equation": "C₂H₃O₂* + H₂ → AcOH + H*", "doubts": ["Some of these results are doubtful; see the notes after them."], "reaction_energy_with_the_by_product_in_the_gas_eV": {"r²SCAN+rVV10": 1.76, "optB88-vdW": 1.8}, "vibrations": "calculated", "log10_rate_per_molecule_per_second": {"r²SCAN+rVV10": [-12.2, -8.5, -6.2], "rev-vdW-DF2": [-12.7, -8.9, -6.5], "optB88-vdW": [-13.0, -9.2, -6.7], "spread": [0.8, 0.7, 0.5]}, "notes_on_the_results": {"doubts": ["The layer is crowded, in that its weakest molecule gains 1.5 eV less than a lone one in r²SCAN+rVV10. Any one molecule's loss can relieve that, so a fast loss may only thin the layer."]}}}, "Si₃N₄": {"form": "a layer of C₂H₃O₂ from AcOH, held by O–Si bonds, in place of some of the face's NH₂ (AcOH + NH₂* → C₂H₃O₂* + NH₃)", "molecules_in_the_cell": 5, "molecules_per_nm2": 4.3, "height_Å": 2.9, "bonds_to_the_face": {"O–Si": {"for_each_molecule": 1.0, "mean_Å": 1.67}}, "hydrogen_bonds": {"the face's N–H to its O": {"for_each_molecule": 0.6, "mean_Å": 2.16}}, "share_of_the_face_hidden_from_above": 0.73, "widest_opening_from_above_Å": 3.4, "widest_opening_with_one_missing_Å": 3.4, "face's_protons_left_in_the_cell": {"N–H": 5}, "energy_of_adding_the_first_eV": {"r²SCAN+rVV10": -0.74, "rev-vdW-DF2": -0.68, "optB88-vdW": -0.79, "HSE06-D3(BJ)": -0.7, "ωB97M-V": -0.77, "spread": "0.11 eV (15%)"}, "loss_by_heat": {"equation": "C₂H₃O₂* + H* → AcOH", "doubts": ["Some of these results are doubtful; see the notes after them."], "note": "In r²SCAN+rVV10 its top is crossed far faster than this, and the rate is set by the escape of what leaves.", "reaction_energy_with_the_by_product_adsorbed_eV": {"r²SCAN+rVV10": 1.95, "rev-vdW-DF2": 1.85, "optB88-vdW": 1.94, "HSE06-D3(BJ)": 1.97, "ωB97M-V": 2.05, "spread": "0.20 eV (10%)"}, "reaction_energy_with_the_by_product_in_the_gas_eV": {"r²SCAN+rVV10": 4.13, "rev-vdW-DF2": 3.84, "optB88-vdW": 4.05, "HSE06-D3(BJ)": 4.16, "ωB97M-V": 4.24, "spread": "0.40 eV (10%)"}, "vibrations": "calculated", "log10_rate_per_molecule_per_second": {"r²SCAN+rVV10": [-20.9, -12.2, -6.8], "rev-vdW-DF2": [-18.1, -10.1, -5.0], "optB88-vdW": [-20.1, -11.7, -6.3], "HSE06-D3(BJ)": [-21.1, -12.4, -7.0], "ωB97M-V": [-21.9, -13.1, -7.5], "spread": [3.8, 3.0]}, "notes_on_the_results": {"doubts": ["One of its bonds parts where no saddle was located, so its saddle is that of another stage.", "Its saddle is very loose, or another motion's.", "The layer is crowded, in that its weakest molecule gains 0.3 eV less than a lone one in r²SCAN+rVV10. Any one molecule's loss can relieve that, so a fast loss may only thin the layer."]}}, "loss_by_H₂": {"equation": "C₂H₃O₂* + H₂ → AcOH + H*", "doubts": ["Some of these results are doubtful; see the notes after them."], "reaction_energy_with_the_by_product_in_the_gas_eV": {"r²SCAN+rVV10": 1.1, "rev-vdW-DF2": 0.97, "optB88-vdW": 1.14}, "vibrations": "calculated", "log10_rate_per_molecule_per_second": {"r²SCAN+rVV10": [-16.2, -12.0, -9.4], "rev-vdW-DF2": [-15.8, -11.7, -9.1], "optB88-vdW": [-16.5, -12.2, -9.5], "HSE06-D3(BJ)": [-16.4, -12.1, -9.4], "ωB97M-V": [-18.3, -13.7, -10.7], "spread": [2.0]}, "notes_on_the_results": {"doubts": ["The layer is crowded, in that its weakest molecule gains 0.3 eV less than a lone one in r²SCAN+rVV10. Any one molecule's loss can relieve that, so a fast loss may only thin the layer."]}}}}, "precursor_on_a_full_layer": {"W(110)": {"note": "These take the layer as given, though r²SCAN+rVV10 doesn't show it to stay at 550 °C.", "cell": "1.48 nm², with 161 atoms in the slab and its layer, 2×2 k-points and a cutoff of 540 eV", "doubts": ["Some of these results are doubtful; see the notes after them."], "whole_molecule": {"held_by": "the charge that it has traded with the surface, with no bond or hydrogen bond, going by distances", "shortest_distances_Å": {"its Mo to an inhibitor's C": 3.39}, "height_of_its_Mo_above_the_undisturbed_layer's_highest_heavy_atom_Å": 3.3, "bader_charge_of_the_bound_molecule_e": -0.81, "binding_energy_eV": {"r²SCAN+rVV10": -1.84, "rev-vdW-DF2": -1.46, "optB88-vdW": -1.68, "spread": "0.38 eV (21%)"}, "vibrations": "estimated", "desorption": {"log10_prefactor_per_second_at_400_C": 16.8, "log10_rate_constant_per_second": {"r²SCAN+rVV10": [0.5, 4.2, 6.5], "rev-vdW-DF2": [4.2, 7.0, 8.8], "optB88-vdW": [2.0, 5.4, 7.4], "spread": [3.7, 2.8]}}}, "fastest_reaction_by_r²SCAN+rVV10_at_400_C": {"equation": "[C₂H₃O₂]* + MoCl₅ → Cl* + [C₂H₃O₂]MoCl₄*, where the inhibitor's group is in square brackets", "sort": "an attack at the O that anchors the inhibitor, with a ligand going to the face's W", "lengths_at_its_top_Å": {"Mo–Cl, parting": 2.73, "Mo–O, forming": 2.09}, "reaction_energy_eV": {"rev-vdW-DF2": -0.28, "optB88-vdW": -0.52}, "vibrations": "estimated", "log10_prefactor_per_second_at_400_C": 11.4}, "note_on_the_rates": "They take the molecule to wait as the bound ion, whose coverage isn't known. An empty site's rate, which is an upper limit, has a log10 of -10.3 at 400 °C in r²SCAN+rVV10.", "notes_on_the_results": {"doubts": ["The bound precursor is partly or wholly an ion, with no bond to the face or the layer. Such ions repel, so this binding holds only for about one to a cell, and doesn't show that they would fill the sites. No hybrid checked that transfer of charge, which semilocal functionals tend to overstate."]}}, "Si₃N₄": {"cell": "1.16 nm², with 125 atoms in the slab and its layer, 1×1 k-points and a cutoff of 540 eV", "not_searched": ["The clean face's reaction MoCl₅ → MoCl₅*, with new covalent bonds wasn't searched here."], "whole_molecule": {"held_by": "bonding of its Mo to an inhibitor's O", "shortest_distances_Å": {"its Mo to an inhibitor's O": 2.23}, "bader_charge_of_the_bound_molecule_e": -0.08, "binding_energy_eV": {"r²SCAN+rVV10": -0.86, "rev-vdW-DF2": -0.73, "optB88-vdW": -0.89, "HSE06-D3(BJ)": -0.87, "spread": "0.16 eV (19%)"}, "vibrations": "estimated", "desorption": {"log10_prefactor_per_second_at_400_C": 19.1, "log10_rate_constant_per_second": {"r²SCAN+rVV10": [11.2, 13.0, "at once"], "rev-vdW-DF2": [12.5, "at once", "at once"], "optB88-vdW": [10.9, 12.7, "at once"], "HSE06-D3(BJ)": [11.1, 12.9, "at once"], "spread": [null, null]}}}, "other_reactions": [{"equation": "[C₂H₃O₂]* + MoCl₅ → Cl* + [C₂H₃O₂]MoCl₄, where the inhibitor's group is in square brackets", "doubts": ["Some of these results are doubtful; see the notes after them."], "r²SCAN+rVV10": {"reaction_energy_with_the_by_product_in_the_gas_eV": -0.04}, "notes_on_the_results": {"doubts": ["Its saddle wasn't followed down to the reactants and the products.", "Other bonds changed too, or an inhibitor was pushed up, and the energies include that."]}}]}}, "precursor_on_a_layer_with_one_molecule_missing": {"W(110)": {"note": "These take the layer as given, though r²SCAN+rVV10 doesn't show it to stay at 550 °C.", "cell": "1.48 nm², with 154 atoms in the slab and its layer, 2×2 k-points and a cutoff of 540 eV", "doubts": ["Some of these results are doubtful; see the notes after them."], "whole_molecule": {"held_by": "the charge that it has traded with the surface, with no bond or hydrogen bond, going by distances", "shortest_distances_Å": {"its Cl to an inhibitor's H": 2.65}, "height_of_its_Mo_above_the_undisturbed_layer's_highest_heavy_atom_Å": 3.5, "binding_energy_eV": {"r²SCAN+rVV10": -2.07, "rev-vdW-DF2": -1.67, "optB88-vdW": -1.88, "spread": "0.40 eV (19%)"}, "vibrations": "estimated", "desorption": {"log10_prefactor_per_second_at_400_C": 16.8, "log10_rate_constant_per_second": {"r²SCAN+rVV10": [-1.7, 5.1], "rev-vdW-DF2": [2.1, 5.4, 7.5], "optB88-vdW": [0.1, 3.9, 6.2]}}}, "fastest_reaction_by_r²SCAN+rVV10_at_400_C": {"equation": "MoCl₅ → MoCl₄* + Cl*", "doubts": ["Some of these results are doubtful; see the notes after them."], "sort": "scission of its Mo–Cl bond", "lengths_at_its_top_Å": {"Mo–Cl, parting": 2.64}, "reaction_energy_eV": {"r²SCAN+rVV10": -1.89, "rev-vdW-DF2": -1.33, "optB88-vdW": -1.54, "spread": "0.56 eV (30%)"}, "vibrations": "from the clean face and estimated", "log10_prefactor_per_second_at_400_C": 11.4, "notes_on_the_results": {"doubts": ["By r²SCAN+rVV10 at 400 °C its product mostly falls back, so its rate rests on the assumed further step, and would be higher if that is quicker, as when its parts move apart on the metal or one of them desorbs.", "Its product has a MoCl₄ with no bond to the face or the layer. Whether that would stay wasn't calculated.", "The search moved inhibitors by up to 2.6 Å across the face, and the energies include that. No barrier to those moves was calculated, so the layer may block more than this shows."]}}, "note_on_the_rates": "They take the molecule to wait as the bound ion, whose coverage isn't known. An empty site's rate, which is an upper limit, has a log10 of -0.5 at 400 °C in r²SCAN+rVV10.", "notes_on_the_results": {"doubts": ["The bound precursor is partly or wholly an ion, with no bond to the face or the layer. Such ions repel, so this binding holds only for about one to a cell, and doesn't show that they would fill the sites. No hybrid checked that transfer of charge, which semilocal functionals tend to overstate."]}}, "Si₃N₄": {"cell": "1.16 nm², with 121 atoms in the slab and its layer, 1×1 k-points and a cutoff of 540 eV", "not_searched": ["The clean face's reaction MoCl₅ → MoCl₅*, with new covalent bonds wasn't searched here."], "whole_molecule": {"held_by": "bonding of its Mo to an inhibitor's O and hydrogen bonding of its Cl to the face's H", "shortest_distances_Å": {"its Cl to the face's H": 2.49, "its Mo to an inhibitor's O": 2.12}, "height_of_its_Mo_above_the_undisturbed_layer's_highest_heavy_atom_Å": 0.5, "bader_charge_of_the_bound_molecule_e": -0.15, "binding_energy_eV": {"r²SCAN+rVV10": -1.32, "rev-vdW-DF2": -1.14, "HSE06-D3(BJ)": -1.32}, "vibrations": "estimated", "desorption": {"log10_prefactor_per_second_at_400_C": 19.1, "log10_rate_constant_per_second": {"r²SCAN+rVV10": [6.8, 9.6, 11.3], "rev-vdW-DF2": [8.5, 10.9, 12.4], "optB88-vdW": [6.0, 8.9, 10.8], "HSE06-D3(BJ)": [6.8, 9.6, 11.3], "spread": [2.0]}}}, "other_reactions": [{"equation": "[C₂H₃O₂]* + MoCl₅ → Cl* + [C₂H₃O₂]MoCl₄, where the inhibitor's group is in square brackets", "r²SCAN+rVV10": {"reaction_energy_with_the_by_product_in_the_gas_eV": -0.12}}]}}, "comparison": {"about": "These are calculated steps on ideal slabs, and no forecast of whether or where a film grows, even where the methods agree. A rule that we built on such steps called 22 of 50 published cases of selective deposition rightly (44%), where always saying “no selectivity” gets 25. What follows comes from the same states as the rates above. The precursor's uptake is how often an empty site gains it for at least a second. Where the bound molecule stays that long, every collision is assumed to count, less any that a calculated saddle before that state turns back. Otherwise it's the collisions times the chance of its likeliest reaction that leaves its central atom there. It has a range where a product can fall back or carry that atom off, or where the whole molecule, if it ignored its neighbours, would fill most sites but leaves within a second, as the further step that uses that state up takes a second or no time. Where r²SCAN+rVV10 has a by-product leave within that second, its calculated exit is the further step, and gives no range. By our own criterion the inhibitor stays where a lone molecule takes the layer's form within 100 s at 100 Pa, and then can't return to the gas within a second. A form that loses an H to a metal, or an acidic one to a bare metallic nitride's N or a metal's adsorbed O (whose hop to the metal is assumed), stays instead unless it's over 0.2 eV uphill in free energy, with that H adsorbed or gone as H₂ at 0.1 Pa, and always where we lack the H's energy. The layer is then taken to be complete, unless heat removes one of its molecules, or takes one over the top of a scission on a metal (other than a β hydrogen's), within a second, which may only thin it, and the precursor then has no rate. Nor has it where a form that wouldn't last crosses such a top, or loses one of two fragments other than H, sooner than it returns to the gas. Otherwise, where no form stays the surface is taken to be clean, though a few molecules may still break there, and where only another form does, whose layer wasn't calculated, the precursor has no rate. A layer is full by our own cut-off on what a further molecule gains, and a missing molecule's site is as it was before the inhibitor came. Further bonds, cross-links and reactions of a molecule's leftover ligands are left out, and only a few sorts of loss were searched. A form that has given off a by-product is assumed not to return, though on a hydroxylated oxide it might, by taking a neighbouring OH's proton.", "the_inhibitor's_fate": {"W(110)": {"note": "These leave out a possible way of decomposing, which wasn't searched.", "r²SCAN+rVV10": ["stays", "stays", "may decompose"], "rev-vdW-DF2": ["stays", "stays but may not fill its layer", "may decompose"], "optB88-vdW": ["stays", "stays but may not fill its layer", "may decompose"]}, "Si₃N₄": {"r²SCAN+rVV10": ["stays", "stays", "stays"], "rev-vdW-DF2": ["stays", "stays", "stays"], "optB88-vdW": ["stays", "stays", "stays"], "HSE06-D3(BJ)": ["stays", "stays", "stays"], "ωB97M-V": ["stays", "stays", "stays"]}}, "log10_of_the_precursor's_uptake_on_W(110)_over_that_on_Si₃N₄": {"without the inhibitor": {"r²SCAN+rVV10": [0.0, 0.1, 0.5], "rev-vdW-DF2": [0.0, 0.5, "0.4 to 1.4"], "optB88-vdW": [0.0, 0.0]}}, "at_400_C": {"the inhibitor": "By r²SCAN+rVV10, on W(110) the inhibitor stays, and on Si₃N₄ it stays. On W(110) heat breaks up a better-held molecule of the layer in very roughly 10^3 s (C₂H₃O₂* → C₂H₃O* + O*, +2.0 eV), though its fragments lie so high, where its path ended, that they would nearly always rejoin. What that leaves can differ from the calculated gap. On W(110) the layer may decompose far sooner than calculated, by a scission that wasn't searched.", "without the inhibitor": "By r²SCAN+rVV10, on W(110) the precursor binds by 6.8 eV and stays, and is assumed to be taken up at every collision, which is an upper limit, as any barrier on its way in is left out. On Si₃N₄ the precursor is taken up by reacting (N–H* + MoCl₅ → N–MoCl₄* + HCl), at about 10^4 s⁻¹. On Si₃N₄ that uptake is an empty site's, but most sites hold the whole molecule, and so react at about 10^2 s⁻¹. Its calculated uptake is within tenfold on the two by all 3 methods. It's over 1 s⁻¹ on both by all 3 methods."}}}